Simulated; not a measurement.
{"formula": "MgRuPdSn", "space_group": "F-43m", "property": "optical response and colour of a metal", "method": {"name": "r²SCAN", "program": "dft", "known_error": "In our tests on 21 metals, its reflectance near 633 nm missed the measured one by 4 percentage points in the median, but by 19 to 28 in copper, TiN and AuAl₂, and in an earlier test by 38 in VN."}, "notes": ["The spectrum is that of independent particles, without local fields or spin–orbit coupling. The free electrons' damping isn't calculated, but taken as 0.1 eV. The transitions between bands are smeared by 0.1 eV, and their lifetimes, which would smooth peaks and dips, are left out.", "A reflectance is a flat surface's at normal incidence, and the colour is that of its mirror reflection in daylight. They and ε are means over polarisations. The film is free-standing and has that mean ε, and the sunlight is AM1.5G. The sphere is far smaller than the wavelength, and a value for a range is a mean over photon energy. The dip is the lowest clear local minimum from 390 to 750 nm, and its place is only rough.", "The lowest plasmon is taken as the first energy at which ε₁ rises through zero with an ε₂ under 2, or under 5 if that zero is sharp. The strongest peak of energy loss can lie far higher. Over 8 eV ε₁ often grazes zero, so the plasmon can be many eV wide, and another zero could have counted. Its energy hasn't been tested against measurement."], "structure": {"cell": {"a": 6.34}, "sites": [["Mg", "4a", 0, 0, 0], ["Ru", "4c", 0.25, 0.25, 0.25], ["Pd", "4d", 0.75, 0.75, 0.75], ["Sn", "4b", 0.5, 0.5, 0.5]], "relaxed_in": "r²SCAN", "starting_structure": "a calculated one from the Alexandria database"}, "values": {"unscreened_plasma_energy_of_free_electrons_eV": 4.69, "lowest_plasmon_eV": 17.45, "interband_onset_eV": null, "reflectance_percent": {"450 nm": 37, "550 nm": 46, "633 nm": 53, "650 nm": 54}, "permittivity_at_633_nm": {"ε1": -3.4, "ε2": 14}, "dip_in_reflectance": {"wavelength_nm": 480, "reflectance_percent": 36}, "interband_ε2": {"0.5 eV": 45, "0.75 eV": 33, "1 eV": 26, "1.25 eV": 22, "1.5 eV": 16, "2 eV": 13, "3 eV": 10, "5 eV": 7.4}, "plasmonic_quality_−ε1/ε2_at_633_nm": 0.25, "colour_CIELAB": {"L*": 73, "a*": 4, "b*": 10, "C*": 11}, "sunlight_absorbed_by_an_opaque_piece_percent": 45, "daylight_through_a_10_nm_film_percent": 38, "absorption_of_a_small_sphere_in_water_um2_per_um3": {"400 to 700 nm": 20, "700 to 1350 nm": 7.2}, "mean_interband_ε2_from_800_to_2500_nm": 27}, "ground_state": {"method": "r²SCAN", "program": "dft", "energy_above_hull_meV_per_atom": 38, "magnetic_order": "none"}, "notes_on_the_results": {"notes": ["The mean ε₁ first rises through zero at 2.42 eV, but with an ε₂ of 9.0 that is too damped to count as a plasmon. The lowest zero that is sharp, or has little loss, is the plasmon at 17.45 eV.", "Up to 8 eV, the mean ε₂ of the transitions between bands has local peaks of 45 at 0.5 eV and 9.8 at 6.4 eV. It is already over 1 at 0.3 eV, the lowest energy that is looked at, so no onset is given. A clear window, in which it stays under 1 just above the plasmon, is looked for only where the plasmon lies under 5 eV.", "Between 0.5 and 5 eV, a small sphere of it in water absorbs with its most prominent peak at 4.36 eV, where its cross-section for each volume is 51 μm² per μm³ and ε is 0.54 + 6.6i. The sphere's plasmon needs ε₁ near −3.5 and a small ε₂."]}, "run_times": {"this_property": ["r²SCAN single point with independent-particle optics (4 atoms, 1,024 k-points, 60 bands, k·p interpolation between the k-points): 26 s on 4 vCPUs (AMD EPYC)."]}}